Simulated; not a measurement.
{"material": "amorphous SiO₂/largely crystalline HfO₂ with an oxide layer of 50% Nb and 50% Tm", "family": "dipole layers between amorphous silica and largely crystalline hafnia", "design": {"dopant": "Tm", "codopant": "Nb", "share": 50}, "added_cations_1e14_per_cm2": {"Nb": 3.63, "Tm": 3.63}, "method": "Learned potentials made this structure. NEP89 quenched the two films, and PET-MAD relaxed them, and then, with every mass set to 25 u, melted the middle of the stack at 5000 K, held it at 3200 K for 4.5 ps, cooled it to 1400 K in 9 ps and then to 100 K, and relaxed it. r²SCAN in our DFT code at 500 eV (PAW, Γ point, dipole correction) then relaxed it for up to 12 steps, towards 0.12 eV/Å. Atoms tagged 0 stayed where the potentials put them, and those tagged 2 moved as one body. The undoped stacks' and crystalline oxides' values were calculated beforehand in our DFT code, with the same PAW files. A threshold shift is the vacuum step of a blank, which is the same stack with a layer of HfO₂, less this stack's. The learned potential is poor for open 4f shells, so it melted Lu in place of Tm, and only the DFT relaxation tells the two apart. There Tm is trivalent, with its 4f electrons held in the core, so their levels are left out of the gap.", "check_against_measurements": "This method missed its check: for six elements, differences between mean shifts were 0.32 V off, where 0.25 was allowed and predicting no change gives 0.44. That supports a large change's direction, and not its size. The other quantities are unchecked. No measured shift was compared for Nb. No measured shift was compared for Tm.", "limits": "There is no silicon channel, gate metal or fixed charge, and the layer was put at the interface by hand. The potentials have no explicit long-range electrostatics. PET-MAD's energies favour large dipoles more than r²SCAN's do, so it probably exaggerates differences between layers. The slab's free faces can set its gap. The melt's height is fixed by an assumed volume for each oxide, which the added thickness mostly repeats.", "note": "This is one small glass. Its step scatters from glass to glass by 0.6 to 1.2 V, depending on the layer, so only the mean of many is a prediction. A state's shares are as our DFT code divides it among the atoms, and another division would give other shares.", "caution": "Some of these results are doubtful; see the notes after them.", "zero_of_the_shifts": "The blank only adds HfO₂ to HfO₂, which should shift nothing, yet its vacuum step lies 0.26 ± 0.05 V from that of the stack with no layer, for an unknown cause. So the zero of these shifts is unsure by about that much, and those from the blank were mostly more negative than the measured ones. This layer's mean shift is negative from the blank and positive from the stack with no layer, so the calculation doesn't show which way it moves a threshold.", "threshold_shift_of_all_cells_V": {"mean": -0.153, "standard_error": 0.073, "cells": 128, "mean_from_the_stack_with_no_layer": 0.112}, "r2SCAN": {"vacuum_step_hafnia_less_silica_eV": -2.626, "slab_gap_eV": 3.016, "highest_filled_state_shares": {"Si": 0.03, "O": 0.95, "Hf": 0.0, "Nb": 0.0, "Tm": 0.01}, "lowest_empty_state_shares": {"Si": 0.0, "O": 0.34, "Hf": 0.09, "Nb": 0.56, "Tm": 0.0}, "threshold_shift_V": 1.082, "largest_force_left_eV_per_angstrom": 0.082, "dopants": {"Nb": {"effective_coordination_number": 4.38, "oxygen_bond_angstrom": 1.908, "share_of_its_oxygens_on_Si": 0.11, "share_of_its_oxygens_on_Hf": 0.72}, "Tm": {"effective_coordination_number": 4.65, "oxygen_bond_angstrom": 2.164, "share_of_its_oxygens_on_Si": 0.44, "share_of_its_oxygens_on_Hf": 0.56}}, "Si_O_Si_bridges": 43, "oxygens_on_one_Si": 10, "O_O_bonds": 0}, "structure_from_the_learned_potentials": {"cell_angstrom": [10.5, 10.5, 29.0], "elements": "Si O Si Si Si O O O O Si O O Si O O O O O Si O O Si O O Si Si O Si O Si O O O O Si O O Si O Si O O O Si Si O Si Si Si O Si O O O Si O O O O O O O O Si O O O O O Si O O Hf O Hf O O O O O O Hf O O O Hf Hf O Hf O O Hf Hf Hf O O Hf O Hf O O Hf Hf Hf O Hf O O O Hf O O Hf Hf Hf O O O O O O Hf O O Hf O O O O O O O O O O Hf O O Hf Hf O O O O O O O Nb O O O Nb O O O O O O Tm Nb Tm O O O O Tm Nb Tm", "tags": "000010011100010000011100110110011101101110000110110000111001101111001000221212122212212122222111211121122122221122122121122111222221111112111111111111111111111111111111", "positions_angstrom": [[8.664, 9.329, 6.043], [10.185, 8.838, 5.982], [7.684, 6.596, 5.896], [7.259, 2.282, 8.322], [7.082, 7.376, 11.362], [2.057, 10.131, 5.964], [5.978, 1.662, 7.528], [2.819, 6.39, 11.598], [2.948, 8.867, 12.075], [2.827, 2.417, 8.842], [9.453, 3.037, 5.049], [3.985, 9.291, 7.439], [4.941, 5.082, 6.069], [10.082, 10.315, 9.459], [10.035, 4.465, 7.298], [1.264, 8.725, 8.028], [8.048, 9.364, 7.563], [1.68, 3.224, 8.096], [7.469, 8.053, 8.363], [9.524, 3.66, 12.453], [3.657, 7.284, 9.332], [3.382, 10.013, 11.019], [6.226, 5.941, 5.553], [8.746, 0.332, 5.433], [5.222, 4.29, 8.943], [4.138, 6.464, 10.664], [8.416, 2.32, 7.207], [9.291, 1.15, 10.041], [4.309, 3.018, 8.788], [5.539, 1.998, 5.983], [4.389, 0.881, 5.712], [9.484, 6.144, 15.203], [0.832, 8.114, 10.667], [7.723, 1.213, 9.479], [3.386, 0.126, 6.754], [2.413, 2.494, 10.375], [0.392, 5.131, 9.65], [2.026, 5.938, 5.917], [9.426, 1.068, 11.672], [10.192, 2.14, 12.661], [6.82, 3.75, 8.994], [6.88, 1.986, 5.06], [7.811, 8.13, 5.295], [4.512, 8.522, 8.741], [0.859, 4.606, 8.212], [9.758, 2.645, 9.694], [2.777, 2.236, 11.923], [1.22, 8.806, 6.406], [1.824, 7.679, 11.94], [4.763, 5.016, 10.288], [9.922, 4.499, 5.67], [8.8, 5.603, 5.274], [1.813, 5.718, 7.518], [5.887, 7.891, 8.222], [7.7, 9.01, 13.826], [1.299, 2.08, 12.584], [5.474, 7.158, 11.27], [4.932, 5.23, 7.673], [3.539, 5.602, 5.451], [2.097, 10.249, 10.052], [3.647, 3.327, 12.689], [0.9, 5.006, 5.153], [4.601, 9.586, 10.003], [0.887, 9.311, 9.532], [7.785, 7.872, 9.945], [7.874, 6.015, 11.838], [4.967, 3.49, 5.759], [1.839, 7.519, 5.664], [7.115, 8.642, 12.387], [8.409, 1.913, 5.636], [7.998, 6.759, 7.511], [3.024, 1.074, 7.997], [6.254, 5.175, 22.425], [7.366, 3.425, 22.134], [1.958, 0.078, 19.428], [10.087, 10.423, 21.937], [7.363, 5.722, 17.442], [7.696, 1.676, 23.948], [2.6, 5.493, 16.544], [4.887, 1.673, 23.9], [10.086, 3.418, 21.933], [3.59, 10.422, 23.523], [5.353, 0.4, 17.822], [2.118, 10.422, 22.131], [7.367, 10.427, 22.135], [5.236, 10.251, 19.762], [1.002, 1.672, 22.414], [5.969, 5.464, 20.236], [1.004, 8.672, 22.416], [2.446, 8.673, 23.946], [2.445, 1.675, 23.94], [8.842, 3.422, 23.521], [1.004, 5.171, 22.415], [8.074, 1.908, 14.89], [6.047, 1.681, 20.346], [0.337, 3.658, 18.043], [6.255, 8.677, 22.423], [7.428, 10.459, 14.499], [7.233, 6.798, 19.261], [8.418, 3.468, 18.543], [4.838, 10.425, 21.94], [10.482, 6.966, 19.67], [4.118, 6.957, 19.897], [8.841, 10.425, 23.523], [7.698, 5.174, 23.951], [10.004, 3.231, 19.838], [10.14, 1.673, 23.893], [4.888, 5.174, 23.899], [2.116, 6.922, 22.132], [6.252, 1.676, 22.424], [7.812, 1.315, 16.784], [5.541, 2.983, 18.198], [3.59, 6.922, 23.524], [3.588, 3.422, 23.523], [7.254, 1.892, 18.616], [10.085, 6.921, 21.933], [4.888, 8.672, 23.896], [8.818, 8.248, 19.746], [2.445, 5.172, 23.945], [3.657, 1.303, 19.769], [0.962, 1.729, 20.293], [8.844, 6.923, 23.524], [7.698, 8.679, 23.95], [6.8, 8.098, 17.712], [4.468, 3.284, 19.848], [0.787, 5.075, 20.264], [4.837, 6.923, 21.94], [10.14, 5.171, 23.89], [4.837, 3.423, 21.941], [2.117, 3.424, 22.128], [10.14, 8.668, 23.892], [8.681, 3.744, 15.628], [0.786, 8.893, 20.311], [3.393, 5.01, 19.954], [5.958, 8.377, 20.286], [9.169, 4.881, 17.201], [4.288, 7.735, 15.734], [7.366, 6.926, 22.14], [1.91, 4.868, 18.411], [6.044, 6.832, 16.241], [3.059, 3.195, 18.2], [4.719, 6.72, 18.041], [9.547, 8.793, 16.29], [8.798, 1.595, 20.154], [0.155, 6.22, 17.786], [2.52, 0.46, 17.528], [7.56, 10.324, 19.015], [3.951, 1.673, 17.341], [4.258, 2.226, 15.648], [8.883, 5.702, 19.612], [6.881, 3.012, 13.742], [9.311, 10.167, 19.931], [7.098, 8.078, 15.044], [1.032, 7.426, 13.319], [1.55, 8.148, 15.941], [9.822, 1.631, 14.144], [2.258, 7.005, 18.823], [3.663, 0.845, 11.88], [8.082, 4.938, 13.854], [10.355, 7.791, 14.961], [4.94, 3.637, 14.216], [6.084, 5.398, 14.791], [9.288, 8.71, 13.676], [3.525, 9.141, 19.662], [10.437, 10.485, 18.583], [7.694, 9.648, 16.721], [2.891, 7.269, 16.829], [9.187, 4.472, 10.487]]}, "structure_after_r2SCAN": {"cell_angstrom": [10.5, 10.5, 29.0], "elements": "Si O Si Si Si O O O O Si O O Si O O O O O Si O O Si O O Si Si O Si O Si O O O O Si O O Si O Si O O O Si Si O Si Si Si O Si O O O Si O O O O O O O O Si O O O O O Si O O Hf O Hf O O O O O O Hf O O O Hf Hf O Hf O O Hf Hf Hf O O Hf O Hf O O Hf Hf Hf O Hf O O O Hf O O Hf Hf Hf O O O O O O Hf O O Hf O O O O O O O O O O Hf O O Hf Hf O O O O O O O Nb O O O Nb O O O O O O Tm Nb Tm O O O O Tm Nb Tm", "tags": "000010011100010000011100110110011101101110000110110000111001101111001000221212122212212122222111211121122122221122122121122111222221111112111111111111111111111111111111", "positions_angstrom": [[8.664, 9.329, 6.043], [10.185, 8.838, 5.982], [7.684, 6.596, 5.896], [7.259, 2.282, 8.322], [7.094, 7.335, 11.318], [2.057, 10.131, 5.964], [5.978, 1.662, 7.528], [2.848, 6.332, 11.543], [2.954, 8.819, 12.044], [2.834, 2.419, 8.826], [9.453, 3.037, 5.049], [3.985, 9.291, 7.439], [4.941, 5.082, 6.069], [10.071, 10.286, 9.421], [10.035, 4.465, 7.298], [1.264, 8.725, 8.028], [8.048, 9.364, 7.563], [1.68, 3.224, 8.096], [7.469, 8.053, 8.363], [9.564, 3.622, 12.389], [3.663, 7.27, 9.31], [3.373, 9.991, 11.009], [6.226, 5.941, 5.553], [8.746, 0.332, 5.433], [5.237, 4.281, 8.926], [4.168, 6.444, 10.623], [8.416, 2.32, 7.207], [9.307, 1.133, 9.99], [4.319, 3.015, 8.788], [5.539, 1.998, 5.983], [4.389, 0.881, 5.712], [9.577, 6.006, 15.113], [0.842, 8.077, 10.63], [7.724, 1.216, 9.482], [3.386, 0.126, 6.754], [2.427, 2.473, 10.359], [0.408, 5.132, 9.654], [2.026, 5.938, 5.917], [9.486, 1.044, 11.614], [10.245, 2.111, 12.6], [6.836, 3.753, 8.98], [6.88, 1.986, 5.06], [7.811, 8.13, 5.295], [4.512, 8.522, 8.741], [0.859, 4.606, 8.212], [9.776, 2.625, 9.635], [2.812, 2.218, 11.894], [1.22, 8.806, 6.406], [1.858, 7.618, 11.858], [4.819, 5.006, 10.281], [9.922, 4.499, 5.67], [8.8, 5.603, 5.274], [1.813, 5.718, 7.518], [5.887, 7.891, 8.222], [7.822, 8.91, 13.74], [1.349, 2.085, 12.579], [5.484, 7.166, 11.238], [4.932, 5.23, 7.673], [3.539, 5.602, 5.451], [2.076, 10.239, 10.067], [3.693, 3.32, 12.63], [0.9, 5.006, 5.153], [4.597, 9.582, 10.0], [0.882, 9.299, 9.517], [7.817, 7.831, 9.926], [7.857, 5.963, 11.796], [4.967, 3.49, 5.759], [1.839, 7.519, 5.664], [7.168, 8.603, 12.326], [8.409, 1.913, 5.636], [7.998, 6.759, 7.511], [3.024, 1.074, 7.997], [6.432, 4.955, 22.253], [7.544, 3.205, 21.962], [2.157, -0.143, 19.252], [10.265, 10.203, 21.765], [7.528, 5.568, 17.309], [7.874, 1.456, 23.776], [2.838, 5.317, 16.385], [5.066, 1.453, 23.728], [10.264, 3.198, 21.76], [3.768, 10.202, 23.351], [5.522, 0.17, 17.644], [2.296, 10.202, 21.959], [7.545, 10.207, 21.963], [5.443, 10.039, 19.573], [1.18, 1.452, 22.242], [6.167, 5.232, 20.086], [1.182, 8.452, 22.244], [2.624, 8.454, 23.774], [2.623, 1.455, 23.768], [9.02, 3.203, 23.349], [1.182, 4.951, 22.243], [8.13, 1.807, 14.781], [6.21, 1.479, 20.187], [0.516, 3.476, 17.867], [6.433, 8.457, 22.251], [7.553, 10.352, 14.418], [7.409, 6.609, 19.117], [8.599, 3.306, 18.43], [5.016, 10.205, 21.768], [10.679, 6.772, 19.485], [4.288, 6.763, 19.735], [9.019, 10.205, 23.351], [7.876, 4.954, 23.778], [10.205, 3.032, 19.656], [10.318, 1.454, 23.721], [5.066, 4.954, 23.727], [2.294, 6.702, 21.96], [6.43, 1.456, 22.252], [7.965, 1.187, 16.675], [5.706, 2.77, 18.031], [3.768, 6.702, 23.352], [3.766, 3.202, 23.351], [7.443, 1.736, 18.493], [10.263, 6.702, 21.761], [5.066, 8.452, 23.724], [9.008, 8.066, 19.594], [2.623, 4.952, 23.773], [3.842, 1.075, 19.577], [1.145, 1.499, 20.124], [9.022, 6.703, 23.352], [7.876, 8.459, 23.778], [6.98, 7.944, 17.613], [4.639, 3.089, 19.671], [0.972, 4.868, 20.091], [5.015, 6.703, 21.768], [10.318, 4.951, 23.718], [5.015, 3.203, 21.769], [2.295, 3.204, 21.956], [10.318, 8.448, 23.72], [8.762, 3.619, 15.517], [0.986, 8.689, 20.141], [3.575, 4.812, 19.773], [6.143, 8.167, 20.141], [9.324, 4.727, 17.055], [4.45, 7.658, 15.654], [7.544, 6.706, 21.968], [2.101, 4.671, 18.217], [6.189, 6.716, 16.14], [3.219, 2.975, 18.049], [4.906, 6.522, 17.91], [9.712, 8.664, 16.188], [8.988, 1.405, 20.008], [0.364, 6.036, 17.608], [2.697, 0.21, 17.36], [7.729, 10.155, 18.876], [4.116, 1.444, 17.189], [4.433, 2.0, 15.506], [9.082, 5.533, 19.42], [6.945, 2.928, 13.645], [9.502, 9.979, 19.767], [7.239, 7.962, 14.95], [1.087, 7.288, 13.232], [1.692, 7.951, 15.808], [9.883, 1.56, 14.072], [2.433, 6.816, 18.678], [3.666, 0.814, 11.882], [8.168, 4.844, 13.756], [10.465, 7.643, 14.847], [5.009, 3.564, 14.155], [6.197, 5.297, 14.712], [9.397, 8.586, 13.568], [3.727, 8.929, 19.471], [10.602, 10.287, 18.404], [7.856, 9.516, 16.605], [3.042, 7.119, 16.69], [9.168, 4.452, 10.396]]}, "notes_on_the_results": {"known_limit": "Where our DFT code holds a lanthanide's 4f shell in the core, it uses pslibrary's PAW files with an added f projector. That projector was set by agreement with VASP, so a repeat in VASP isn't wholly independent. "}, "run_times": ["melt and quench of 2 cells with the learned potential PET-MAD, 64 runs (168 atoms): 2,195 to 6,364 s each on 4 vCPUs (AMD EPYC, Intel Xeon).", "r²SCAN relaxation in our DFT code, 128 runs (168 atoms): 156 to 834 s each on 16 vCPUs (AMD EPYC, Intel Xeon).", "HSE06 single point in our DFT code, 4 runs (168 atoms): 662 to 961 s each on 16 vCPUs (AMD EPYC)."]}